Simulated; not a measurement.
{"material": "amorphous SiO₂/largely crystalline HfO₂ with an oxide layer of 50% B and 50% Ba, at 10.9×10¹⁴ cations/cm²", "family": "thinner and thicker dipole layers between amorphous silica and largely crystalline hafnia", "design": {"dopant": "B", "codopant": "Ba", "share": 50, "cations": 12}, "added_cations_1e14_per_cm2": {"B": 5.44, "Ba": 5.44}, "method": "Learned potentials made this structure. NEP89 quenched the two films, and PET-MAD relaxed them, and then, with every mass set to 25 u, melted the middle of the stack at 5000 K, held it at 3200 K for 4.5 ps, cooled it to 1400 K in 9 ps and then to 100 K, and relaxed it. r²SCAN at 500 eV (PAW, Γ point, dipole correction) then relaxed it for up to 12 steps, towards 0.12 eV/Å. Atoms tagged 0 stayed where the potentials put them, and those tagged 2 moved as one body. The undoped stacks' and crystalline oxides' values were calculated beforehand in the DFT code, with the same PAW files. A threshold shift is the vacuum step of a blank, which is the same stack with a layer of HfO₂, less this stack's. The blank's layer has as many cations as this one. What HSE06 adds to the blank is taken from a blank with eight. No cell was tested for whether bonds still join the silica to the hafnia.", "check_against_measurements": "At this dose the method failed its check. With La, Al and Y, mean shifts from the blank were 0.37 V off, where predicting no shift gives 0.29, though the three came out in the measured order. From the stack with no layer, which wasn't the check's zero, they were 0.20 V off. The measured values were interpolated or scaled from other doses, and the other elements and quantities are unchecked at this one. No measured shift was compared for B. No measured shift was compared for Ba.", "limits": "There is no silicon channel, gate metal or fixed charge, and the layer was put at the interface by hand. The potentials have no explicit long-range electrostatics. PET-MAD's energies favour large dipoles more than r²SCAN's do, so it probably exaggerates differences between layers. The slab's free faces can set its gap. The melt's height is fixed by an assumed volume for each oxide, which the added thickness mostly repeats.", "note": "This is one small glass. Its step scatters from glass to glass by 0.6 to 1.2 V, depending on the layer, so only the mean of many is a prediction. A state's shares are as the DFT code divides it among the atoms, and another division would give other shares.", "zero_of_the_shifts": "The blank only adds HfO₂ to HfO₂, which should shift nothing, yet its vacuum step lies 0.41 ± 0.05 V from that of the stack with no layer, for an unknown cause. So the zero of these shifts is unsure by about that much, and those from the blank were mostly more negative than the measured ones.", "threshold_shift_of_all_cells_V": {"mean": -1.171, "standard_error": 0.091, "cells": 126, "mean_from_the_stack_with_no_layer": -0.758}, "r2SCAN": {"vacuum_step_hafnia_less_silica_eV": -0.298, "slab_gap_eV": 4.27, "highest_filled_state_shares": {"Si": 0.0, "O": 0.95, "Hf": 0.03, "B": 0.01, "Ba": 0.01}, "lowest_empty_state_shares": {"Si": 0.21, "O": 0.69, "Hf": 0.0, "B": 0.02, "Ba": 0.08}, "threshold_shift_V": -1.817, "largest_force_left_eV_per_angstrom": 0.116, "dopants": {"B": {"effective_coordination_number": 2.92, "oxygen_bond_angstrom": 1.371, "share_of_its_oxygens_on_Si": 0.2, "share_of_its_oxygens_on_Hf": 0.47}, "Ba": {"effective_coordination_number": 5.02, "oxygen_bond_angstrom": 2.668, "share_of_its_oxygens_on_Si": 0.35, "share_of_its_oxygens_on_Hf": 0.46}}, "Si_O_Si_bridges": 44, "oxygens_on_one_Si": 8, "O_O_bonds": 0}, "structure_from_the_learned_potentials": {"cell_angstrom": [10.5, 10.5, 30.0], "elements": "Si O Si O Si O Si Si O O O Si O Si O O O Si O O O O Si O Si O O O O Si O O O O O O Si Si Si Si Si O O O O O Si O O O O O O O O O Si O O O Si Si O O O Si O Si O O Si Si O O Hf Hf O O Hf O Hf O O O O Hf Hf O Hf O Hf O O Hf O O O O O Hf O Hf O O O O Hf O O O O Hf O O Hf O O Hf Hf O O Hf O Hf Hf O Hf O O O Hf O O O Hf O O O O O O Hf Hf O B Ba Ba O Ba B B O O O O O Ba O B B O Ba B O Ba O O O O O O", "tags": "010100001111110111111101100110010010111010000111100000100001010011010010121221122121122112221112211121211111221211112211122212121221221222121222111111111111111111111111111", "positions_angstrom": [[3.743, 9.258, 7.175], [6.038, 2.778, 15.738], [0.996, 9.025, 6.334], [9.966, 9.065, 12.124], [5.669, 6.847, 7.341], [3.729, 0.395, 7.389], [1.188, 6.043, 6.014], [9.689, 3.949, 5.783], [7.491, 9.789, 12.529], [1.742, 0.088, 12.017], [10.339, 2.325, 12.995], [8.722, 1.187, 9.273], [4.112, 5.688, 12.34], [2.084, 1.057, 10.745], [6.398, 7.084, 8.766], [7.286, 5.567, 10.731], [5.217, 3.622, 10.918], [7.655, 5.346, 12.312], [0.275, 4.66, 9.841], [6.463, 0.552, 14.86], [2.858, 4.001, 9.884], [1.084, 2.308, 10.663], [3.985, 4.706, 6.136], [7.858, 1.799, 12.964], [0.831, 3.543, 13.523], [5.349, 4.508, 5.21], [6.988, 3.467, 7.044], [8.826, 10.33, 10.143], [4.221, 3.202, 13.306], [10.188, 5.199, 8.448], [9.614, 4.097, 7.41], [2.104, 2.687, 14.199], [8.946, 6.193, 8.733], [3.477, 3.138, 6.374], [1.38, 4.359, 12.207], [4.702, 2.614, 8.456], [4.947, 4.35, 12.368], [8.544, 9.283, 11.346], [4.136, 2.962, 9.94], [4.295, 1.884, 7.071], [8.959, 2.624, 12.102], [2.595, 9.152, 6.026], [4.532, 5.652, 7.386], [8.241, 4.316, 5.077], [0.747, 9.041, 7.944], [3.602, 1.6, 10.694], [1.432, 3.893, 10.642], [8.045, 7.998, 10.549], [1.469, 8.361, 10.556], [8.18, 1.117, 6.039], [0.695, 7.567, 5.667], [9.844, 1.242, 8.049], [0.072, 10.287, 5.845], [0.232, 5.026, 5.197], [1.823, 0.183, 9.444], [2.716, 5.594, 5.61], [6.854, 4.629, 5.892], [5.634, 1.477, 6.259], [7.288, 1.22, 8.45], [8.856, 2.296, 10.493], [9.772, 1.103, 6.397], [7.735, 0.39, 13.772], [5.046, 8.304, 6.838], [3.22, 8.6, 8.568], [6.406, 4.594, 13.032], [7.694, 6.694, 9.661], [6.85, 6.189, 6.402], [1.795, 9.106, 9.153], [0.929, 5.877, 7.625], [10.278, 2.436, 5.599], [1.1, 9.048, 12.005], [7.044, 1.832, 6.954], [10.468, 1.293, 17.296], [3.114, 2.989, 22.91], [5.573, 1.218, 19.389], [1.865, 6.481, 24.496], [5.968, 4.736, 24.92], [9.448, 2.986, 19.28], [2.941, 10.055, 20.808], [0.719, 4.732, 24.923], [1.866, 2.984, 24.496], [4.265, 1.258, 21.264], [8.364, 2.983, 22.91], [6.965, 8.23, 21.057], [9.486, 4.815, 21.196], [9.777, 8.231, 23.392], [7.116, 2.984, 24.497], [4.064, 6.423, 19.202], [2.9, 2.928, 20.76], [0.721, 8.232, 24.916], [4.528, 8.236, 23.392], [5.643, 9.985, 23.107], [6.97, 4.712, 20.975], [5.515, 4.684, 19.448], [9.555, 9.937, 19.277], [0.721, 1.234, 24.919], [8.362, 6.487, 22.91], [9.481, 1.232, 21.182], [1.338, 6.41, 19.372], [5.469, 8.222, 19.528], [3.162, 4.737, 24.868], [8.001, 6.512, 20.786], [0.391, 6.48, 23.107], [6.781, 3.006, 19.106], [5.199, 4.519, 17.248], [4.261, 8.169, 21.224], [8.147, 9.981, 20.793], [9.517, 8.188, 21.232], [0.393, 2.984, 23.106], [3.112, 9.983, 22.908], [1.722, 1.187, 20.804], [9.778, 4.732, 23.393], [4.296, 4.73, 21.18], [6.944, 1.22, 20.922], [0.214, 1.304, 19.282], [6.818, 9.88, 19.218], [8.413, 1.237, 24.868], [1.864, 9.982, 24.493], [0.307, 8.264, 19.589], [1.777, 4.669, 21.119], [1.667, 9.962, 18.957], [9.778, 1.234, 23.392], [5.97, 1.234, 24.922], [7.114, 6.485, 24.495], [8.06, 2.951, 20.769], [3.163, 8.234, 24.867], [2.855, 6.449, 20.821], [3.162, 1.236, 24.861], [9.271, 6.818, 19.076], [8.41, 4.735, 24.865], [4.528, 4.735, 23.393], [10.178, 5.158, 17.687], [8.413, 8.234, 24.868], [8.362, 9.985, 22.911], [0.309, 4.63, 19.677], [5.642, 2.984, 23.108], [3.113, 6.484, 22.91], [5.971, 8.237, 24.919], [0.983, 8.342, 17.453], [0.389, 9.983, 23.106], [6.611, 6.476, 19.231], [4.53, 1.234, 23.391], [7.116, 9.984, 24.497], [5.642, 6.486, 23.105], [1.931, 9.265, 17.763], [2.652, 5.705, 17.05], [7.828, 9.323, 16.973], [5.202, 8.42, 17.433], [4.378, 7.823, 13.28], [5.055, 3.63, 16.274], [9.402, 6.307, 17.735], [3.057, 9.516, 17.02], [1.684, 8.352, 13.299], [8.844, 4.215, 12.294], [3.746, 7.648, 15.71], [5.943, 0.918, 17.198], [0.965, 0.341, 15.153], [8.061, 6.654, 13.089], [3.412, 3.141, 14.366], [6.096, 1.394, 15.962], [1.483, 3.074, 19.159], [8.834, 3.212, 16.64], [4.062, 8.502, 16.704], [8.86, 6.909, 16.689], [10.092, 6.915, 14.361], [3.773, 3.512, 15.652], [4.322, 10.038, 19.398], [0.226, 4.431, 14.687], [8.961, 10.451, 14.701], [1.764, 8.321, 20.962], [4.258, 2.891, 19.27]]}, "structure_after_r2SCAN": {"cell_angstrom": [10.5, 10.5, 30.0], "elements": "Si O Si O Si O Si Si O O O Si O Si O O O Si O O O O Si O Si O O O O Si O O O O O O Si Si Si Si Si O O O O O Si O O O O O O O O O Si O O O Si Si O O O Si O Si O O Si Si O O Hf Hf O O Hf O Hf O O O O Hf Hf O Hf O Hf O O Hf O O O O O Hf O Hf O O O O Hf O O O O Hf O O Hf O O Hf Hf O O Hf O Hf Hf O Hf O O O Hf O O O Hf O O O O O O Hf Hf O B Ba Ba O Ba B B O O O O O Ba O B B O Ba B O Ba O O O O O O", "tags": "010100001111110111111101100110010010111010000111100000100001010011010010121221122121122112221112211121211111221211112211122212121221221222121222111111111111111111111111111", "positions_angstrom": [[3.743, 9.258, 7.175], [6.025, 2.4, 15.472], [0.996, 9.025, 6.334], [10.004, 9.062, 12.106], [5.669, 6.847, 7.341], [3.729, 0.395, 7.389], [1.188, 6.043, 6.014], [9.689, 3.949, 5.783], [7.479, 9.735, 12.347], [1.759, 0.037, 11.952], [10.228, 2.248, 12.861], [8.725, 1.23, 9.262], [3.976, 5.651, 12.121], [2.109, 1.04, 10.716], [6.398, 7.084, 8.766], [7.29, 5.627, 10.744], [5.282, 3.636, 10.842], [7.628, 5.428, 12.333], [0.279, 4.656, 9.828], [6.188, 0.25, 14.438], [2.868, 3.975, 9.848], [1.094, 2.275, 10.595], [3.985, 4.706, 6.136], [7.691, 1.786, 12.775], [0.878, 3.306, 13.388], [5.349, 4.508, 5.21], [6.988, 3.467, 7.044], [8.93, 10.404, 10.149], [4.233, 3.187, 13.134], [10.188, 5.199, 8.448], [9.614, 4.097, 7.41], [2.145, 2.308, 13.779], [8.946, 6.193, 8.733], [3.477, 3.138, 6.374], [1.342, 4.29, 12.16], [4.702, 2.614, 8.456], [4.905, 4.394, 12.256], [8.617, 9.285, 11.27], [4.157, 2.958, 9.936], [4.295, 1.884, 7.071], [8.848, 2.643, 12.034], [2.595, 9.152, 6.026], [4.532, 5.652, 7.386], [8.241, 4.316, 5.077], [0.747, 9.041, 7.944], [3.625, 1.597, 10.696], [1.44, 3.862, 10.593], [8.152, 8.036, 10.416], [1.444, 8.314, 10.498], [8.18, 1.117, 6.039], [0.695, 7.567, 5.667], [9.844, 1.242, 8.049], [0.072, 10.287, 5.845], [0.232, 5.026, 5.197], [1.873, 0.172, 9.407], [2.716, 5.594, 5.61], [6.854, 4.629, 5.892], [5.634, 1.477, 6.259], [7.288, 1.22, 8.45], [8.808, 2.404, 10.409], [9.772, 1.103, 6.397], [7.585, 0.351, 13.557], [5.046, 8.304, 6.838], [3.22, 8.6, 8.568], [6.293, 4.786, 13.004], [7.708, 6.707, 9.642], [6.85, 6.189, 6.402], [1.797, 9.1, 9.139], [0.929, 5.877, 7.625], [10.278, 2.436, 5.599], [1.127, 9.002, 11.946], [7.044, 1.832, 6.954], [10.451, 0.873, 16.936], [3.047, 2.513, 22.443], [5.486, 0.743, 18.958], [1.798, 6.005, 24.029], [5.901, 4.259, 24.453], [9.396, 2.501, 18.869], [2.88, 9.556, 20.349], [0.652, 4.256, 24.456], [1.799, 2.507, 24.029], [4.203, 0.785, 20.786], [8.296, 2.506, 22.443], [6.882, 7.763, 20.59], [9.411, 4.36, 20.738], [9.71, 7.755, 22.925], [7.048, 2.508, 24.03], [3.984, 5.984, 18.758], [2.845, 2.468, 20.297], [0.654, 7.756, 24.45], [4.461, 7.759, 22.925], [5.576, 9.509, 22.64], [6.903, 4.241, 20.529], [5.456, 4.228, 19.016], [9.497, 9.483, 18.829], [0.654, 0.758, 24.452], [8.295, 6.01, 22.443], [9.414, 0.752, 20.738], [1.241, 5.949, 18.917], [5.399, 7.742, 19.069], [3.095, 4.261, 24.401], [7.93, 6.051, 20.331], [0.324, 6.004, 22.64], [6.724, 2.536, 18.646], [5.122, 4.166, 16.868], [4.184, 7.702, 20.762], [8.074, 9.508, 20.328], [9.443, 7.718, 20.772], [0.326, 2.508, 22.639], [3.045, 9.507, 22.442], [1.675, 0.702, 20.341], [9.711, 4.255, 22.926], [4.221, 4.255, 20.716], [6.879, 0.742, 20.468], [0.156, 0.829, 18.9], [6.763, 9.407, 18.737], [8.346, 0.761, 24.401], [1.797, 9.506, 24.026], [0.22, 7.798, 19.14], [1.709, 4.208, 20.674], [1.611, 9.416, 18.492], [9.711, 0.758, 22.925], [5.903, 0.757, 24.455], [7.047, 6.008, 24.028], [7.981, 2.478, 20.324], [3.096, 7.758, 24.4], [2.768, 5.996, 20.366], [3.095, 0.759, 24.394], [9.149, 6.443, 18.606], [8.342, 4.259, 24.398], [4.461, 4.259, 22.926], [10.028, 4.697, 17.322], [8.346, 7.758, 24.401], [8.295, 9.509, 22.444], [0.241, 4.144, 19.251], [5.575, 2.508, 22.641], [3.046, 6.008, 22.443], [5.904, 7.76, 24.452], [0.837, 7.9, 16.92], [0.322, 9.506, 22.639], [6.55, 5.998, 18.776], [4.463, 0.758, 22.924], [7.049, 9.508, 24.03], [5.574, 6.01, 22.638], [1.837, 8.747, 17.279], [2.511, 5.106, 16.657], [7.715, 8.815, 16.497], [5.157, 7.94, 16.955], [4.415, 7.745, 13.108], [5.01, 3.203, 15.978], [9.286, 5.861, 17.308], [2.988, 8.975, 16.568], [1.737, 8.286, 13.209], [8.746, 4.219, 12.358], [3.639, 7.032, 15.354], [5.741, 0.458, 16.794], [0.909, 0.06, 14.888], [8.127, 6.722, 13.068], [3.404, 2.808, 14.102], [5.932, 1.005, 15.61], [1.438, 2.62, 18.712], [8.735, 2.716, 16.31], [3.976, 7.944, 16.292], [8.779, 6.436, 16.227], [10.334, 6.578, 14.188], [3.717, 2.912, 15.432], [4.257, 9.55, 18.938], [0.489, 4.131, 14.671], [8.761, 10.593, 14.595], [1.675, 7.849, 20.528], [4.194, 2.427, 18.802]]}, "run_times": ["melt and quench of 2 cells with the learned potential PET-MAD, 64 runs (171 atoms): 2,115 to 7,243 s each on 4 vCPUs (AMD EPYC, Intel Xeon).", "r²SCAN relaxation, 126 runs (171 atoms): 145 to 894 s each on 16 vCPUs (AMD EPYC, Intel Xeon).", "HSE06 single point, 4 runs (171 atoms): 556 to 896 s each on 16 vCPUs (AMD EPYC, Intel Xeon)."]}